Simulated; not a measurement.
{"formula": "Na5TcO4F2", "space_group": "Amm2", "property": "band gap", "method": {"name": "HSE06, without phonons or spin–orbit coupling", "program": "dft", "known_error": "In our one test on a magnet of a 4d or 5d metal HSE06's gap was about 2 eV wider than the measured one, and in 44 magnetic insulators of 3d metals it missed by 0.7 eV on average."}, "notes": ["Whether the gap is direct is judged in the zone of the magnetic cell, which is twice as large as the crystal's primitive cell and folds its bands.", "Excitations within a partly filled d shell can absorb light far below this gap.", "The remaining notes are on the crystal's structure and ground state.", "r²SCAN can choose the wrong magnetic order, or give one to a crystal that really has none."], "values": {"band_gap_eV": 2.92, "gap_type": "direct", "least_direct_gap_eV": 2.92}, "structure": {"cell": {"a": 6.623, "b": 9.226, "c": 5.535}, "sites": [["Na", "2a", 0, 0, 0], ["Na", "8f", 0.2499, 0.1884, 0.4956], ["Tc", "2b", 0.5, 0, 0.0128], ["O", "4c", 0.2819, 0, 0.2173], ["O", "4e", 0.5, 0.16, 0.8168], ["F", "4d", 0, 0.1931, 0.7693]], "relaxed_in": "r²SCAN", "starting_structure": "a calculated one from the Alexandria database"}, "ground_state": {"method": "r²SCAN", "program": "dft", "energy_above_hull_meV_per_atom": 63, "band_gap_eV": 1.64, "magnetic_order": "antiferromagnetic"}, "run_times": {"this_property": ["HSE06 single point with band energies (24 atoms, 24 k-points, bands at 5 k-points, spin-polarised): 83 s on 16 vCPUs (Intel Xeon)."]}}